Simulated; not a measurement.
{"formula": "TlV4O10", "space_group": "P-1", "property": "relaxed structure and formation energy", "method": {"name": "r²SCAN+U (U = 1 eV on V)", "program": "our DFT code", "known_error": "On oxides and halides with a U in our tests, it missed measured formation enthalpies by 0.03 eV per atom and volumes by 1% on average. Its competing phases and elements may have used any of our builds. Put on one zero, their energies agreed within 0.13 meV per atom in nine of ten, but about one magnetic run in fifty ended in another state."}, "notes": ["A learned potential took the relaxation's first steps, and DFT finished it. No distortion of lower symmetry was looked for, except any that an order of spins or orbitals brings, so the crystal may be unstable against one.", "The values with spin–orbit coupling rest on a further run, with no atom moved and the spins started along c. All the others leave it out. In our tests on six compounds, our DFT code and VASP differed by 0.01 eV per atom on average in the coupling's effect on the formation energy.", "The hull is built from a list of measured and predicted phases of these elements, in the same method. Most of those were relaxed by a learned potential and then loosely by DFT, which in a few left the potential's cell as it was.", "The energies of the metals with a U, and of O₂, F₂ and Cl₂, each have a shift that is fitted to measured formation enthalpies.", "A label such as Tl1 counts that element's sites, in the structure's order.", "The crystal's structure is within 0.1 Å of space group C2/m.", "The formation energy is relative to hcp Tl, V's fitted energy and O₂'s fitted energy.", "Our list of phases has no other structure of this formula, so none was compared.", "In our tests on six oxides and oxyhalides of Ti or V with one d electron, the gap in r²SCAN with a U was 0.1 to 0.7 eV too narrow in three, but about 0.8 too wide in the three whose measured gaps are only 0.1 to 0.2 eV.", "r²SCAN+U can choose the wrong magnetic order, or give one to a crystal that really has none.", "A U can give moments to a compound with one d electron that really has none, as it does the metal SrVO₃, and VO₂, whose ions really pair.", "With a U, an order of the d orbitals can distort a crystal far more than it really does."], "caution": "Some of these results are doubtful; see the notes after them.", "values": {"formation_energy_eV_per_atom": -2.234, "energy_above_hull_meV_per_atom": 6, "band_gap_eV": 0.57, "gap_is_direct": true, "least_direct_gap_eV": 0.57, "density_g_per_cm3": 4.62, "volume_Å3_per_atom": 13.61, "magnetic_order": "ferromagnetic", "kind_of_order_is_decided_in_this_method": false, "net_moment_μB_per_formula_unit": 1.0, "formation_energy_with_spin_orbit_eV_per_atom": -2.221, "band_gap_with_spin_orbit_eV": 0.57, "dimensions_of_bonding": 3, "is_polar": false, "nearest_neighbours_Å": {"V–O": 1.59, "Tl–O": 2.9}, "neighbours": {"Tl1 and Tl2": "8 O at 2.90 to 2.96 Å [TlO₈ cube]", "V1": "6 O (5 at 1.60 to 2.07 and 1 at 2.44 Å) [VO₆ octahedron, uneven bonds, angles 74 to 107°]", "V2": "6 O (1 at 1.60, 4 at 1.79 to 2.05 and 1 at 2.43 Å) [VO₆ octahedron, uneven bonds, angles 74 to 108°]", "V3": "6 O (1 at 1.60, 4 at 1.88 to 1.98 and 1 at 2.66 Å) [distorted VO₅ square pyramid]", "V4": "6 O (1 at 1.59, 4 at 1.83 to 1.98 and 1 at 2.65 Å) [VO₅ square pyramid]", "O1 and O2": "3 V (2 at 1.74 to 1.88 and 1 at 2.43 to 2.44 Å, the nearest two 140 to 141° apart)", "O3, O4, O7 and O8": "1 V at 1.59 to 1.60 Å and 2 Tl at 2.90 to 2.96 Å", "O5 and O6": "3 V at 1.87 to 1.98 Å", "O9 and O10": "4 V (3 at 1.86 to 2.07 and 1 at 2.65 to 2.66 Å)"}, "shortest_distances_of_other_pairs_Å": {"V–V": 3.0, "Tl–Tl": 3.65}, "lowest_mixture_of_other_formulas": [{"formula": "TlV3O8", "space_group": "P2_1/m", "share_of_atoms": 0.5, "formation_energy_eV_per_atom": -2.184, "structure_is_from": "the Materials Project"}, {"formula": "V6O13", "space_group": "C2/m", "share_of_atoms": 0.317, "formation_energy_eV_per_atom": -2.405, "structure_is_from": "the Materials Project"}, {"formula": "Tl3V5O14", "space_group": "P31m", "share_of_atoms": 0.183, "formation_energy_eV_per_atom": -2.106, "structure_is_from": "the Materials Project"}], "energy_above_that_mixture_meV_per_atom": 6}, "measured": ["Measured on TlV4O10 (C2/m): volume 13.49 Å³/atom (diffraction)."], "structure": {"cell": {"a": 6.077, "b": 7.295, "c": 9.832, "alpha": 90.04, "beta": 100.36, "gamma": 107.4}, "sites": [["Tl", "1a", 0, 0, 0], ["Tl", "1c", 0, 0.5, 0], ["V", "2i", 0.1781, 0.2944, 0.6575], ["V", "2i", 0.1786, 0.7955, 0.6548], ["V", "2i", 0.4084, 0.8527, 0.338], ["V", "2i", 0.41, 0.3531, 0.343], ["O", "2i", 0.1242, 0.7813, 0.4038], ["O", "2i", 0.133, 0.2825, 0.406], ["O", "2i", 0.1979, 0.7991, 0.8188], ["O", "2i", 0.2027, 0.3017, 0.8223], ["O", "2i", 0.2428, 0.563, 0.6284], ["O", "2i", 0.2442, 0.0587, 0.6289], ["O", "2i", 0.3177, 0.8317, 0.174], ["O", "2i", 0.3234, 0.3291, 0.1795], ["O", "2i", 0.4848, 0.6156, 0.3832], ["O", "2i", 0.4879, 0.1275, 0.3863]], "relaxed_in": "r²SCAN+U (U = 1 eV on V)", "before_relaxation": {"source": "a calculated one from the Materials Project", "space_group": "C2/m", "cell": {"a": 11.735, "b": 3.714, "c": 10.049, "beta": 100.6}, "sites": [["Tl", "2a", 0, 0, 0], ["V", "4i", 0.2942, 0, 0.6613], ["V", "4i", 0.4111, 0, 0.344], ["O", "4i", 0.1212, 0, 0.6298], ["O", "4i", 0.2419, 0, 0.3812], ["O", "4i", 0.3408, 0, 0.8251], ["O", "4i", 0.4017, 0, 0.1795], ["O", "4i", 0.4348, 0, 0.5952]]}}, "notes_on_the_results": {"notes": ["The crystal's relaxation began in space group C2/m with 15 atoms in the primitive cell, and didn't keep that symmetry.", "The strongest bonds, judged by their lengths, form a three-dimensional network, which would be layers without the V–O bonds of 2.43 Å or more.", "The magnetic order is undecided, since the lowest states are too close to rank with confidence.", "The gap depends on the order: in r²SCAN+U and on the same k-points, another state, with opposed spins and no net moment, has a gap that is 0.05 eV wider.", "Occupations of the d shells' natural orbitals, out of 1 for each spin, with U = 1 eV on V: V4, majority 0.39, 0.34 × 2, 0.32, 0.24 and minority 0.39, 0.34, 0.31 × 2, 0.20; V3, majority 0.83, 0.38, 0.30 × 2, 0.26 and minority 0.34, 0.26, 0.25 × 2, 0.10; V1, majority 0.43, 0.39, 0.33, 0.31, 0.30 and minority 0.37, 0.32, 0.29 × 2, 0.19; V2, majority 0.39, 0.34, 0.32 × 2, 0.24 and minority 0.39, 0.34, 0.31 × 2, 0.22.", "The electrons with a U may settle in several states, and this is the lowest that a search found in this cell. The orbitals with a U have less symmetry than the starting structure, and the atoms were free to follow.", "The band gap is direct, at the zone-boundary point k = (0.5, −0.5, 0). Both edges of the gap belong to the majority spin. The valence bands are as high at the zone-boundary point k = (0.5, 0, 0), to within 0.01 eV. Here k is in the reciprocal axes of the conventional cell.", "Spin–orbit coupling changes the gap by at most a third, and on average narrows the direct gaps by under a third of the least one, so the bands are taken not to be inverted by it."]}, "run_times": {"relaxation_and_ground_state": ["Our DFT code, r²SCAN+U single point, 3 runs (15 atoms): from 11 s to 16 s (both of those: 60 k-points, spin-polarised) on 4 vCPUs (AMD EPYC), summing to 39 s.", "Our DFT code, r²SCAN+U single point, 25 runs (spin-polarised): from 8 s (15 atoms, 144 k-points, light settings) to 7.8 min (60 atoms, 160 k-points) on 16 vCPUs, summing to 19 min.", "Our DFT code, r²SCAN+U search for the lowest filling of the orbitals (15 atoms, 16 k-points, spin-polarised, light settings): 81 s on 4 vCPUs (AMD EPYC).", "Our DFT code, r²SCAN+U search for the lowest filling of the orbitals, 2 runs (60 atoms, 4 k-points, spin-polarised, light settings): 27 to 84 s each on 16 vCPUs.", "Our DFT code, r²SCAN+U relaxation, 9 runs (spin-polarised): from 29 s (15 atoms, 540 k-points, 3 steps) to 12 min (60 atoms, 160 k-points, 2 steps) on 16 vCPUs, summing to 35 min.", "Our DFT code, r²SCAN+U relaxation (60 atoms, 160 k-points, spin-polarised, 2 steps): 6.0 min on 32 vCPUs (Intel Xeon).", "Our DFT code, r²SCAN+U single point with band energies, 3 runs (30 atoms, spin-polarised): from 40 s (32 k-points, bands at 16 k-points) to 6.0 min (108 k-points, bands at 180 k-points) on 16 vCPUs (Intel Xeon), summing to 8.3 min.", "Our DFT code, r²SCAN+U+SOC single point with band energies (30 atoms, 32 k-points, bands at 16 k-points): 15 min on 16 vCPUs (Intel Xeon).", "Our DFT code, r²SCAN+U+SOC single point with band energies (30 atoms, 32 k-points, with a search for the band edges over many further k-points): 64 min on 32 vCPUs (Intel Xeon).", "Together these used 58 vCPU-hours."]}}